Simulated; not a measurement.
{"material": "amorphous SiO₂/largely crystalline HfO₂ with an oxide layer of 75% Li and 25% Mo", "family": "dipole layers between amorphous silica and largely crystalline hafnia", "design": {"dopant": "Mo", "codopant": "Li", "share": 75}, "added_cations_1e14_per_cm2": {"Li": 5.44, "Mo": 1.81}, "method": "Learned potentials made this structure. NEP89 quenched the two films, and PET-MAD relaxed them, and then, with every mass set to 25 u, melted the middle of the stack at 5000 K, held it at 3200 K for 4.5 ps, cooled it to 1400 K in 9 ps and then to 100 K, and relaxed it. r²SCAN at 500 eV (PAW, Γ point, dipole correction) then relaxed it for up to 12 steps, towards 0.12 eV/Å. Atoms tagged 0 stayed where the potentials put them, and those tagged 2 moved as one body. The undoped stacks' and crystalline oxides' values were calculated beforehand in the DFT code, with the same PAW files. A threshold shift is the vacuum step of a blank, which is the same stack with a layer of HfO₂, less this stack's.", "check_against_measurements": "This method missed its check: for six elements, differences between mean shifts were 0.32 V off, where 0.25 was allowed and predicting no change gives 0.44. That supports a large change's direction, and not its size. The other quantities are unchecked. No measured shift was compared for Li. No measured shift was compared for Mo.", "limits": "There is no silicon channel, gate metal or fixed charge, and the layer was put at the interface by hand. The potentials have no explicit long-range electrostatics. PET-MAD's energies favour large dipoles more than r²SCAN's do, so it probably exaggerates differences between layers. The slab's free faces can set its gap. The melt's height is fixed by an assumed volume for each oxide, which the added thickness mostly repeats.", "note": "This is one small glass. Its step scatters from glass to glass by 0.6 to 1.2 V, depending on the layer, so only the mean of many is a prediction. A state's shares are as the DFT code divides it among the atoms, and another division would give other shares.", "zero_of_the_shifts": "The blank only adds HfO₂ to HfO₂, which should shift nothing, yet its vacuum step lies 0.26 ± 0.05 V from that of the stack with no layer, for an unknown cause. So the zero of these shifts is unsure by about that much, and those from the blank were mostly more negative than the measured ones.", "threshold_shift_of_all_cells_V": {"mean": -0.818, "standard_error": 0.082, "cells": 128, "mean_from_the_stack_with_no_layer": -0.553}, "r2SCAN": {"vacuum_step_hafnia_less_silica_eV": -0.757, "slab_gap_eV": 2.81, "highest_filled_state_shares": {"O": 0.95, "Si": 0.0, "Hf": 0.05, "Li": 0.0, "Mo": 0.0}, "lowest_empty_state_shares": {"O": 0.38, "Si": 0.0, "Hf": 0.06, "Li": 0.01, "Mo": 0.56}, "threshold_shift_V": -0.832, "largest_force_left_eV_per_angstrom": 0.105, "dopants": {"Li": {"effective_coordination_number": 3.26, "oxygen_bond_angstrom": 1.973, "share_of_its_oxygens_on_Si": 0.21, "share_of_its_oxygens_on_Hf": 0.74}, "Mo": {"effective_coordination_number": 4.11, "oxygen_bond_angstrom": 1.81, "share_of_its_oxygens_on_Si": 0.2, "share_of_its_oxygens_on_Hf": 0.5}}, "Si_O_Si_bridges": 44, "oxygens_on_one_Si": 8, "O_O_bonds": 0}, "structure_from_the_learned_potentials": {"cell_angstrom": [10.5, 10.5, 28.0], "elements": "O Si O O Si O O O O O O O Si Si O O Si Si O O Si O O O O O O Si Si O Si Si O Si Si Si O Si O O O Si Si O O O O O Si Si O O Si Si O O O O O O Si O O O O Si O O O O Si O O O O Hf O O Hf O O O O O O O Hf O O O O O O Hf O O O O Hf O O O Hf Hf O O Hf Hf O O O O O O O O Hf O Hf O Hf Hf O Hf O Hf O Hf O Hf Hf O Hf O O Hf O Hf Hf O O Hf O Hf Li O Mo O Li O O Li Li O O O Mo O Li Li O", "tags": "11101010001001110000010010011111101100010101111100010010000101001011001012222211221111222121212211221211112221111112122212222121211121212221121111111111111111111", "positions_angstrom": [[0.775, 3.538, 12.071], [3.14, 9.084, 15.14], [0.028, 1.75, 10.299], [10.174, 3.996, 5.069], [4.406, 0.698, 10.442], [6.128, 1.006, 5.547], [5.894, 1.246, 10.183], [4.032, 7.667, 8.171], [0.287, 7.834, 7.385], [8.171, 8.088, 7.735], [4.193, 9.642, 10.017], [9.475, 1.37, 5.461], [5.433, 10.312, 6.442], [3.488, 3.528, 9.3], [9.764, 8.503, 9.705], [8.925, 10.36, 11.347], [9.619, 8.668, 8.135], [2.504, 10.096, 6.703], [2.319, 4.42, 5.448], [2.261, 8.677, 5.901], [0.765, 8.012, 5.841], [6.815, 7.151, 9.742], [1.303, 0.606, 6.33], [10.314, 9.224, 5.23], [8.24, 7.769, 11.786], [5.412, 8.695, 6.124], [7.575, 3.194, 5.371], [1.73, 7.76, 11.665], [4.409, 9.238, 12.572], [4.633, 4.227, 10.231], [6.682, 7.313, 11.342], [8.973, 1.314, 10.59], [10.049, 4.229, 9.723], [4.936, 7.294, 6.866], [5.144, 4.535, 11.8], [0.603, 3.272, 10.504], [6.409, 2.52, 7.674], [6.594, 1.3, 8.735], [6.242, 6.45, 7.314], [1.982, 3.726, 9.8], [8.523, 5.543, 8.293], [9.394, 8.833, 11.232], [10.264, 0.127, 6.114], [8.152, 1.241, 9.192], [9.269, 2.398, 13.973], [4.498, 9.087, 14.186], [9.32, 7.412, 14.436], [5.699, 8.487, 11.909], [9.132, 2.937, 5.778], [0.816, 5.0, 5.702], [6.099, 10.469, 7.924], [2.176, 7.81, 10.071], [6.217, 2.586, 6.048], [9.75, 4.507, 8.167], [1.457, 6.319, 12.303], [9.269, 3.171, 7.382], [0.504, 5.069, 7.3], [4.152, 6.164, 5.99], [0.719, 6.55, 5.137], [2.953, 8.612, 12.287], [3.755, 4.588, 6.221], [4.468, 2.974, 17.108], [2.544, 9.824, 8.295], [3.454, 4.271, 7.784], [0.294, 8.525, 11.987], [7.463, 6.754, 8.306], [3.581, 1.853, 9.613], [4.388, 0.382, 12.102], [3.888, 0.28, 6.301], [4.923, 3.544, 5.722], [3.218, 8.654, 9.158], [9.679, 10.195, 7.577], [5.695, 9.388, 18.364], [2.8, 2.56, 20.911], [0.074, 2.552, 21.105], [4.204, 7.801, 21.401], [2.832, 0.803, 22.862], [8.084, 0.804, 22.862], [8.347, 5.918, 18.573], [1.306, 7.032, 17.643], [0.068, 6.048, 21.11], [8.078, 4.302, 22.876], [4.051, 0.89, 19.319], [4.088, 6.09, 17.176], [2.206, 7.79, 14.931], [9.422, 4.344, 19.268], [9.451, 4.298, 21.401], [2.828, 4.3, 22.871], [0.393, 0.797, 22.92], [3.8, 4.683, 12.68], [2.791, 6.046, 20.914], [2.442, 0.011, 14.896], [8.041, 6.046, 20.915], [2.778, 5.894, 18.633], [8.051, 2.562, 20.915], [0.075, 9.546, 21.102], [1.287, 9.802, 18.552], [0.787, 5.142, 14.899], [1.542, 2.551, 22.493], [8.081, 7.799, 22.866], [9.238, 7.63, 19.378], [5.639, 7.806, 22.931], [1.912, 4.53, 13.303], [8.718, 2.615, 18.483], [6.779, 7.903, 15.882], [7.308, 3.972, 17.699], [4.204, 4.302, 21.4], [6.793, 2.554, 22.498], [5.32, 9.551, 21.109], [6.062, 3.345, 12.41], [9.21, 0.764, 19.287], [6.075, 5.904, 11.851], [6.504, 6.533, 18.414], [1.847, 4.154, 18.158], [5.162, 1.479, 15.076], [0.389, 7.8, 22.926], [3.242, 1.685, 15.607], [5.644, 0.802, 22.923], [9.456, 7.797, 21.398], [5.637, 4.302, 22.93], [5.307, 7.669, 17.36], [4.21, 0.804, 21.397], [2.829, 7.799, 22.868], [6.788, 6.052, 22.501], [5.325, 2.555, 21.108], [3.245, 9.7, 18.673], [5.317, 6.054, 21.114], [10.424, 8.493, 18.06], [2.798, 9.55, 20.912], [0.579, 6.91, 15.64], [7.435, 10.13, 18.87], [9.9, 2.274, 17.001], [1.541, 9.547, 22.493], [7.112, 1.331, 17.795], [8.05, 9.55, 20.913], [6.264, 2.557, 16.399], [0.387, 4.298, 22.927], [9.461, 0.799, 21.395], [6.791, 9.551, 22.495], [8.452, 9.235, 17.491], [8.24, 10.045, 14.8], [1.537, 6.046, 22.497], [3.808, 7.793, 19.178], [3.172, 2.733, 18.712], [5.516, 4.854, 18.104], [9.309, 6.691, 16.965], [8.456, 8.536, 15.574], [8.679, 4.888, 12.926], [5.314, 1.774, 13.205], [3.7, 9.063, 16.703], [2.325, 3.052, 14.654], [9.529, 1.247, 15.385], [0.755, 3.634, 16.341], [8.282, 2.397, 11.557], [2.351, 1.418, 17.388], [7.062, 3.453, 14.819], [8.028, 3.33, 13.21], [4.154, 4.42, 19.331], [9.646, 6.489, 12.77], [0.582, 0.97, 17.793], [10.397, 8.929, 16.096]]}, "structure_after_r2SCAN": {"cell_angstrom": [10.5, 10.5, 28.0], "elements": "O Si O O Si O O O O O O O Si Si O O Si Si O O Si O O O O O O Si Si O Si Si O Si Si Si O Si O O O Si Si O O O O O Si Si O O Si Si O O O O O O Si O O O O Si O O O O Si O O O O Hf O O Hf O O O O O O O Hf O O O O O O Hf O O O O Hf O O O Hf Hf O O Hf Hf O O O O O O O O Hf O Hf O Hf Hf O Hf O Hf O Hf O Hf Hf O Hf O O Hf O Hf Hf O O Hf O Hf Li O Mo O Li O O Li Li O O O Mo O Li Li O", "tags": "11101010001001110000010010011111101100010101111100010010000101001011001012222211221111222121212211221211112221111112122212222121211121212221121111111111111111111", "positions_angstrom": [[0.799, 3.675, 12.112], [3.304, 9.504, 15.133], [0.027, 1.827, 10.366], [10.174, 3.996, 5.069], [4.411, 0.743, 10.408], [6.128, 1.006, 5.547], [5.907, 1.269, 10.179], [4.032, 7.667, 8.171], [0.287, 7.834, 7.385], [8.171, 8.088, 7.735], [4.219, 9.682, 9.993], [9.475, 1.37, 5.461], [5.433, 10.312, 6.442], [3.503, 3.564, 9.301], [9.771, 8.544, 9.705], [8.889, 10.449, 11.333], [9.619, 8.668, 8.135], [2.504, 10.096, 6.703], [2.319, 4.42, 5.448], [2.261, 8.677, 5.901], [0.765, 8.012, 5.841], [6.839, 7.197, 9.736], [1.303, 0.606, 6.33], [10.314, 9.224, 5.23], [8.277, 7.868, 11.78], [5.412, 8.695, 6.124], [7.575, 3.194, 5.371], [1.754, 7.923, 11.676], [4.471, 9.353, 12.542], [4.658, 4.281, 10.208], [6.729, 7.396, 11.334], [8.954, 1.416, 10.611], [10.08, 4.269, 9.719], [4.936, 7.294, 6.866], [5.151, 4.647, 11.763], [0.621, 3.345, 10.553], [6.409, 2.52, 7.674], [6.594, 1.3, 8.735], [6.242, 6.45, 7.314], [2.019, 3.749, 9.858], [8.523, 5.543, 8.293], [9.414, 8.946, 11.217], [10.264, 0.127, 6.114], [8.155, 1.298, 9.197], [9.19, 2.711, 14.027], [4.631, 9.357, 14.152], [9.52, 7.76, 14.387], [5.746, 8.579, 11.883], [9.132, 2.937, 5.778], [0.816, 5.0, 5.702], [6.099, 10.469, 7.924], [2.21, 7.864, 10.095], [6.217, 2.586, 6.048], [9.75, 4.507, 8.167], [1.41, 6.515, 12.346], [9.269, 3.171, 7.382], [0.504, 5.069, 7.3], [4.152, 6.164, 5.99], [0.719, 6.55, 5.137], [3.016, 8.71, 12.305], [3.755, 4.588, 6.221], [4.678, 3.503, 17.02], [2.544, 9.824, 8.295], [3.454, 4.271, 7.784], [0.35, 8.75, 11.942], [7.463, 6.754, 8.306], [3.61, 1.889, 9.556], [4.395, 0.478, 12.056], [3.888, 0.28, 6.301], [4.923, 3.544, 5.722], [3.245, 8.677, 9.157], [9.679, 10.195, 7.577], [5.985, 9.976, 18.289], [3.061, 3.199, 20.844], [0.336, 3.191, 21.039], [4.465, 8.441, 21.334], [3.094, 1.442, 22.795], [8.345, 1.443, 22.796], [8.562, 6.547, 18.571], [1.514, 7.533, 17.595], [0.329, 6.688, 21.043], [8.339, 4.942, 22.81], [4.333, 1.496, 19.265], [4.334, 6.692, 17.107], [2.371, 8.21, 14.958], [9.635, 4.96, 19.204], [9.712, 4.938, 21.334], [3.089, 4.94, 22.805], [0.655, 1.436, 22.854], [3.798, 4.882, 12.6], [3.053, 6.685, 20.847], [2.656, 0.446, 14.837], [8.303, 6.686, 20.849], [3.04, 6.5, 18.571], [8.312, 3.202, 20.849], [0.336, 10.186, 21.035], [1.513, 10.31, 18.487], [0.976, 5.496, 14.927], [1.803, 3.19, 22.427], [8.342, 8.439, 22.8], [9.424, 8.319, 19.292], [5.901, 8.446, 22.864], [1.948, 4.737, 13.29], [8.926, 3.232, 18.404], [7.024, 8.417, 15.822], [7.505, 4.534, 17.603], [4.465, 4.942, 21.334], [7.054, 3.194, 22.431], [5.582, 10.19, 21.042], [6.049, 3.453, 12.394], [9.477, 1.386, 19.216], [6.101, 5.995, 11.838], [6.718, 7.114, 18.372], [2.117, 4.732, 18.102], [5.408, 1.878, 15.09], [0.651, 8.439, 22.859], [3.478, 2.077, 15.634], [5.905, 1.442, 22.857], [9.717, 8.437, 21.331], [5.898, 4.942, 22.863], [5.562, 8.268, 17.295], [4.471, 1.444, 21.33], [3.09, 8.439, 22.802], [7.049, 6.691, 22.434], [5.586, 3.194, 21.041], [3.474, 10.318, 18.635], [5.579, 6.694, 21.048], [10.67, 9.031, 17.922], [3.06, 10.189, 20.846], [0.745, 7.29, 15.596], [7.743, 10.694, 18.761], [10.166, 2.848, 16.98], [1.802, 10.186, 22.426], [7.37, 1.896, 17.714], [8.312, 10.189, 20.847], [6.466, 3.108, 16.324], [0.648, 4.938, 22.86], [9.722, 1.438, 21.329], [7.052, 10.191, 22.428], [8.724, 9.856, 17.313], [8.451, 10.416, 14.535], [1.798, 6.686, 22.431], [4.06, 8.405, 19.12], [3.436, 3.334, 18.66], [5.754, 5.466, 17.981], [9.534, 7.223, 16.945], [8.7, 9.009, 15.449], [8.768, 5.091, 12.673], [5.458, 1.805, 13.171], [3.912, 9.609, 16.669], [2.466, 3.37, 14.686], [9.879, 1.692, 15.395], [1.067, 4.114, 16.412], [8.275, 2.504, 11.576], [2.583, 1.908, 17.423], [7.091, 4.084, 14.701], [8.017, 3.626, 13.142], [4.424, 5.024, 19.256], [9.752, 6.673, 12.802], [0.767, 1.554, 17.932], [10.622, 9.39, 15.943]]}, "run_times": ["melt and quench of 2 cells with the learned potential PET-MAD, 64 runs (161 atoms): 2,026 to 5,312 s each on 4 vCPUs (AMD EPYC, Intel Xeon).", "r²SCAN relaxation, 128 runs (161 atoms): 101 to 1,311 s each on 16 vCPUs (AMD EPYC, Intel Xeon).", "HSE06 single point, 4 runs (161 atoms): 416 to 1,036 s each on 16 vCPUs (AMD EPYC, Intel Xeon)."]}